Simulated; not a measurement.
{"formula": "SrYCuS3", "space_group": "P2_1/m", "property": "effective masses", "method": {"name": "r²SCAN without spin–orbit coupling or phonons, as the bare bands' conductivity masses, averaged over each edge's carriers at 300 K", "program": "The DFT code and BoltzTraP2 26.3.1"}, "notes": ["A carrier's mass is the harmonic mean over directions.", "The distance to the next band is the least at one k-point, among the states within 0.1 eV of the edge.", "Values are capped at 50 mₑ. A heavier mass is only rough, and the interpolation's noise can make it far too light.", "The remaining notes are on the crystal's structure and ground state.", "r²SCAN puts Cu's and Ag's filled d levels too high, so such a compound's gap is typically 0.6 to 1.1 eV too narrow, and can close."], "caution": "Some of these results are doubtful; see the notes after them.", "structure": {"cell": {"a": 8.273, "b": 3.923, "c": 8.63, "beta": 103.63}, "sites": [["Sr", "2e", 0.187, 0.25, 0.2363], ["Y", "2e", 0.6718, 0.25, 0.1689], ["Cu", "2e", 0.0833, 0.25, 0.587], ["S", "2e", 0.1065, 0.25, 0.8618], ["S", "2e", 0.5624, 0.25, 0.8371], ["S", "2e", 0.7879, 0.25, 0.4881]], "relaxed_in": "r²SCAN", "starting_structure": "a calculated one from the Open Quantum Materials Database"}, "values": {"electron_mass_mₑ": 0.56, "electron_masses_by_direction_mₑ": {"along b": 0.33, "along a": 0.43, "normal to the ab plane": 23}, "electron_density_of_states_mass_mₑ": 1.1, "effective_density_of_conduction_states_at_300_K_per_cm3": 3e+19, "conduction_bottom_at": "Γ", "distance_to_the_next_conduction_band_eV": 0.61, "hole_mass_mₑ": 1.5, "hole_masses_by_direction_mₑ": {"along b": 0.51, "at 5° from [101]": 18, "at 3° from [10−1]": "over 50"}, "hole_density_of_states_mass_mₑ": 4.8, "effective_density_of_valence_states_at_300_K_per_cm3": 2.6e+20, "valence_top_at": "Γ", "distance_to_the_next_valence_band_eV": 0.17}, "ground_state": {"method": "r²SCAN", "program": "dft", "energy_above_hull_meV_per_atom": 22, "magnetic_order": "none"}, "notes_on_the_results": {"notes": ["Holes, whose edge lies at Γ: 0.51 mₑ along b, 18.1 at 5° from [101] and 61 at 3° from [10−1], with a harmonic mean of 1.47. Their density-of-states mass, with all bands and valleys, is 4.78 mₑ. At the edge's own wavevector, the next band lies 0.26 eV lower. Among the states within 0.1 eV of the edge, that vertical distance falls to about 0.17 eV.", "The gap of these bands, 0.98 eV, is well under HSE06's with spin–orbit coupling, 1.69, so their edges may be other states than the real ones, or have other shapes.", "The remaining notes are on the crystal's structure and ground state.", "The crystal lies 22 meV per atom above another structure of this formula, one built by analogy with a form of SrGdCuS₃, in space group Pnma."], "on_the_method": {"known_error": "These bands' gap is far from HSE06's, which our tests don't cover, and a light band's mass can then be off by a factor of two or more."}}, "run_times": {"this_property": ["r²SCAN single point with band energies, 6 runs (12 atoms, 80 k-points): from 9 s (bands at 59 k-points) to 16 s (bands at 320 k-points) on 16 vCPUs (AMD EPYC), summing to 76 s.", "r²SCAN single point with band energies (12 atoms, 80 k-points, bands at 1 k-point): 13 s on 4 vCPUs (AMD EPYC).", "BoltzTraP2, band interpolation and Boltzmann transport (12 atoms, 3 bands, 694 irreducible k-points): 26 s on 4 vCPUs (AMD EPYC).", "Together these used 23 vCPU-minutes."]}}